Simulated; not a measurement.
{"formula": "KSnSb", "space_group": "P6_3mc", "property": "Bader charges", "method": {"name": "r²SCAN+rVV10, with Bader's analysis of the density", "program": "our DFT code", "known_error": "In our tests on over 100 crystals, our DFT code's and VASP's mean charges of an element differed by 0.01 e in the median, and by about 0.3 e at most, in perchlorates, where our DFT code's match a calculation with all the electrons."}, "notes": ["A Bader charge is not an oxidation state: in a salt it's usually smaller, and in an alloy it also counts how the atoms share the space.", "Our own script averages the atoms' charges, and gives any maximum of the density on a bond between two like atoms of a non-metal or metalloid to those atoms.", "The values leave out spin–orbit coupling.", "The remaining notes are on the crystal's structure and ground state.", "Without spin–orbit coupling, a narrow gap in r²SCAN+rVV10 of a compound of Sb, Te, Hg or Tl can be too wide as well as too narrow.", "With spin–orbit coupling a gap in r²SCAN+rVV10 is usually too narrow, so it needn't be nearer the real one than the gap without."], "structure": {"cell": {"a": 4.381, "c": 12.975}, "sites": [["K", "2b", "1/3", "2/3", 0], ["Sn", "2a", 0, 0, 0.2009], ["Sb", "2b", "1/3", "2/3", 0.3106]], "relaxed_in": "r²SCAN+rVV10", "starting_structure": "a measured one from the Crystallography Open Database"}, "values": {"mean_charges_e": {"K": 0.76, "Sn": -0.03, "Sb": -0.73}, "mean_basin_volumes_Å3": {"K": 23.8, "Sn": 39.8, "Sb": 44.2}}, "ground_state": {"method": "r²SCAN+rVV10", "program": "our DFT code", "energy_above_hull_meV_per_atom": 0, "magnetic_order": "none"}, "run_times": {"this_property": ["Our DFT code, r²SCAN+rVV10 single point with Bader charges (6 atoms, 243 k-points): 18 s on 4 vCPUs (AMD EPYC)."]}}